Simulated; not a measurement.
{"formula": "Rh5PdZn6", "space_group": "Cmmm", "property": "plasma frequency and Fermi velocity", "method": {"name": "r²SCAN", "program": "The DFT code and BoltzTraP2 26.3.1", "known_error": "In our tests on 28 metals, its plasma frequencies missed the measured ones by 13% in the median and were mostly too high, most of all in the magnets Fe and FeSn, at 1.7 and 2.6 times the measured."}, "notes": ["BoltzTraP2 interpolated the bands from 1530 irreducible k-points. The sums over the Fermi surface are at 300 K, without spin–orbit coupling. The plasma frequency is Drude's, unscreened. All electrons are taken to have one mean free path λ, which isn't calculated. Correlations that make electrons heavier are left out."], "values": {"plasma_frequency_eV": 6.02, "rms_fermi_velocity_1e5_m_per_s": 6.63, "resistivity_times_mean_free_path_1e-16_ohm_m2": 9.5, "lowest_plasma_frequency_eV": 5.71, "highest_plasma_frequency_eV": 6.35, "resistivity_times_mean_free_path_along_best_axis_1e-16_ohm_m2": 8.73, "resistivity_times_mean_free_path_along_worst_axis_1e-16_ohm_m2": 10.3}, "structure": {"cell": {"a": 4.227, "b": 12.68, "c": 5.991}, "sites": [["Rh", "2a", 0, 0, 0], ["Rh", "4i", 0, 0.334, 0], ["Rh", "4j", 0, 0.3339, 0.5], ["Pd", "2d", 0, 0, 0.5], ["Zn", "4l", 0, 0.5, 0.2471], ["Zn", "8n", 0, 0.168, 0.2481]], "relaxed_in": "r²SCAN", "starting_structure": "a calculated one from the Alexandria database"}, "ground_state": {"method": "r²SCAN", "program": "dft", "energy_above_hull_meV_per_atom": 2, "magnetic_order": "none"}, "notes_on_the_results": {"notes": ["The plasma frequency is 6.35 eV along a, 5.99 along b and 5.71 along c, with a root mean square of 6.02. On their own k-mesh, these sums have 0.42 states per eV and atom at the Fermi level.", "The resistivity times λ is 8.73 × 10⁻¹⁶ Ω m² along a, 9.62 along b and 10.3 along c, with a harmonic mean of 9.50."]}, "run_times": {"this_property": ["r²SCAN single point with band energies, 8 runs (12 atoms, 270 k-points): from 13 s (bands at 99 k-points) to 26 s (bands at 765 k-points) on 16 vCPUs (AMD EPYC), summing to 2.6 min.", "BoltzTraP2, band interpolation and Boltzmann transport, 4 runs (12 atoms, 8 bands): from 11 s (99 irreducible k-points) to 22 s (1,530 irreducible k-points) on 4 vCPUs (AMD EPYC), summing to 59 s.", "Together these used 45 vCPU-minutes."]}}